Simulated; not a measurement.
{"formula": "Ce2US6", "space_group": "Immm", "property": "band gap", "method": {"name": "HSE06, without phonons or spin–orbit coupling", "program": "dft", "known_error": "We have no test on such magnets, and in our tests on four magnetic dioxides of actinides HSE06 missed the measured gap by 0.3 eV on average."}, "notes": ["Whether the gap is direct is judged in the zone of the magnetic cell, which is twice as large as the crystal's primitive cell and folds its bands.", "Spin–orbit coupling, which is left out, splits a partly filled f shell, and may change this gap markedly.", "The remaining notes are on the crystal's structure and ground state.", "r²SCAN leaves the 4f electron of trivalent Ce at the Fermi level, which can make an insulator a metal. A partly filled 4f shell has several states in r²SCAN, and a calculation can end in one that is up to 0.1 eV per atom above the lowest.", "A partly filled 5f shell has several states in r²SCAN, and a calculation can end in one that is up to 0.1 eV per atom above the lowest, with another gap and another ranking of the magnetic orders.", "The ground state's moments on uranium are the spins alone, without the orbital moments that spin–orbit coupling brings. The real moments on uranium, and their order, may be quite different, or they may vanish.", "r²SCAN puts the filled 5f levels of uranium too high and the empty ones too low, so the real gap may be much wider than r²SCAN's.", "r²SCAN can choose the wrong magnetic order, or give one to a crystal that really has none."], "caution": "The crystal's structure or ground state is in some doubt; see the notes after the results.", "structure": {"cell": {"a": 4.69, "b": 6.535, "c": 13.709}, "sites": [["Ce", "4i", 0, 0, 0.3348], ["U", "2a", 0, 0, 0], ["S", "4h", 0, 0.2568, 0.5], ["S", "8l", 0, 0.2492, 0.1641]], "relaxed_in": "r²SCAN", "starting_structure": "a calculated one from the Alexandria database"}, "values": {"band_gap_eV": 1.3, "gap_type": "indirect", "least_direct_gap_eV": 1.37, "band_gap_with_spin_orbit_eV": null}, "ground_state": {"method": "r²SCAN", "program": "dft", "energy_above_hull_meV_per_atom": 41, "band_gap_eV": 0.29, "band_gap_with_spin_orbit_eV": 0.21, "magnetic_order": "antiferromagnetic"}, "notes_on_the_results": {"notes": ["HSE06 with spin–orbit coupling isn't set up here for magnets. The change that the coupling makes in r²SCAN would leave a gap of 1.22 eV, but what it does to this partly filled shell there needn't hold in HSE06.", "The remaining notes are on the crystal's structure and ground state.", "Relaxing the crystal in its magnetic order failed or led to another order, so its structure is not its own minimum.", "Its Ce comes out tetravalent, with no moment, which is doubtful in a compound without N, O, F or Cl: in our tests Ce was trivalent in all 30 such compounds that had a gap and a measured structure, though most of their formulas ask for that. So the real crystal, if it exists, may have moments on Ce, and then a narrower gap or none, whatever the method's usual error."]}, "run_times": {"this_property": ["HSE06 single point with band energies, with its SCF unconverged, 2 runs (18 atoms, 3×3×3 k-mesh, bands at 8 k-points, spin-polarised): 73 s to 4.1 min each on 16 vCPUs.", "PBEsol+U single point, 2 runs (18 atoms, 8 k-points, spin-polarised): 15 to 98 s each on 4 vCPUs (AMD EPYC).", "PBEsol+U search for the lowest filling of the orbitals (18 atoms, 8 k-points, spin-polarised, light settings): 2.7 min on 4 vCPUs (Intel Xeon).", "HSE06 single point with band energies (18 atoms, 3×3×3 k-mesh, bands at 8 k-points, spin-polarised): 54 min on 16 vCPUs (Intel Xeon).", "Together these used 16 vCPU-hours."]}}